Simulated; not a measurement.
{"formula": "Zr2FeIr3Si4", "space_group": "P-4m2", "property": "Bader charges", "method": {"name": "r²SCAN, with Bader's analysis of the density", "program": "our DFT code", "known_error": "In our tests on over 100 crystals, our DFT code's and VASP's mean charges of an element differed by 0.01 e in the median, and by about 0.3 e at most, in perchlorates, where our DFT code's match a calculation with all the electrons."}, "notes": ["Sites are numbered by element in the order of the structure's list, and are given only where an element's atoms differ by 0.05 e or more.", "A Bader charge is not an oxidation state: in a salt it's usually smaller, and in an alloy it also counts how the atoms share the space.", "Our own script averages the atoms' charges, and gives any maximum of the density on a bond between two like atoms of a non-metal or metalloid to those atoms.", "Electrons between the atoms, as in an electride, count as an atom's unless the density has a maximum there.", "The values leave out spin–orbit coupling.", "The remaining notes are on the crystal's structure and ground state.", "r²SCAN puts the magnetic metals Cr, Fe and Co too low in energy beside many of their compounds, so one that has been made can seem unstable, most of all where that element is among its competing phases.", "r²SCAN can give a metal moments that are too large, or that the real one lacks, and can choose the wrong order."], "caution": "The crystal's structure or ground state is in some doubt; see the notes after the results.", "values": {"mean_charges_e": {"Zr": 1.77, "Fe": -0.04, "Ir": -2.69, "Si": 1.14}, "charges_of_unlike_sites_e": {"Ir1": -2.17, "Ir2": -2.95, "Si1": 1.54, "Si2": 1.56, "Si3": 0.73}, "mean_basin_volumes_Å3": {"Zr": 14.1, "Fe": 12.4, "Ir": 24.6, "Si": 10.0}}, "structure": {"cell": {"a": 3.938, "c": 9.944}, "sites": [["Zr", "2g", 0, 0.5, 0.2369], ["Fe", "1a", 0, 0, 0], ["Ir", "1b", 0.5, 0.5, 0], ["Ir", "2g", 0, 0.5, 0.6337], ["Si", "1c", 0.5, 0.5, 0.5], ["Si", "1d", 0, 0, 0.5], ["Si", "2g", 0, 0.5, 0.8677]], "relaxed_in": "r²SCAN", "starting_structure": "a calculated one from the Alexandria database"}, "ground_state": {"method": "r²SCAN", "program": "our DFT code", "energy_above_hull_meV_per_atom": 76, "magnetic_order": "antiferromagnetic"}, "notes_on_the_results": {"notes": ["The remaining notes are on the crystal's structure and ground state.", "In its magnetic order, a distortion shifts atoms by up to 0.01 Å, which is averaged out in the structure that is given."]}, "run_times": {"this_property": ["Our DFT code, r²SCAN single point with Bader charges (20 atoms, 280 k-points, spin-polarised): 2.1 min on 16 vCPUs (Intel Xeon)."]}}